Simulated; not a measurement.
{"formula": "(C4H10N2)(C6H6O2)", "space_group": "P-1", "property": "band gap under pressure", "method": {"name": "r²SCAN+rVV10, from cells of slightly less and more volume with the shape and atoms relaxed, at 0 K", "program": "dft", "known_error": "In our tests of r²SCAN on nine mostly stiff crystals without moments, the gap's dE/d ln V was on average 1.0 eV from the measured one and its dE/dP 7 meV per GPa, though a soft crystal's error per GPa can be many times that."}, "notes": ["Its molecules, chains or layers are only weakly bound to one another, so the modulus, and any slope per GPa, is rough.", "The remaining notes are on the crystal's structure and ground state.", "In a crystal of molecules, the gap in r²SCAN+rVV10 was typically 35 to 45% narrower than by G₀W₀ in our tests."], "structure": {"cell": {"a": 5.445, "b": 6.756, "c": 7.116, "alpha": 100.19, "beta": 113.47, "gamma": 90.13}, "sites": [["C", "2i", -0.0051, 0.2114, 0.0713], ["C", "2i", 0.1407, 0.1325, 0.9332], ["C", "2i", 0.3501, 0.5237, 0.6204], ["C", "2i", 0.3847, 0.6831, 0.5295], ["C", "2i", 0.4648, 0.3436, 0.5915], ["H", "2i", 0.0977, 0.3529, 0.1758], ["H", "2i", 0.1615, 0.0503, 0.3055], ["H", "2i", 0.1333, 0.237, 0.8303], ["H", "2i", 0.2097, 0.7589, 0.0271], ["H", "2i", 0.1831, 0.8716, 0.6522], ["H", "2i", 0.2319, 0.5407, 0.7132], ["H", "2i", 0.352, 0.1193, 0.0316], ["H", "2i", 0.4331, 0.2179, 0.6573], ["O", "2i", 0.2832, 0.8635, 0.5557], ["N", "2i", 0.0245, 0.9332, 0.8026]], "relaxed_in": "r²SCAN+rVV10", "starting_structure": "a measured one from the Crystallography Open Database"}, "values": {"gap_slope_with_pressure_meV_per_GPa": -102, "gap_slope_with_log_volume_eV": 1.41, "least_direct_gap_slope_with_log_volume_eV": 1.13, "hydrostatic_bulk_modulus_GPa": 13.8}, "ground_state": {"method": "r²SCAN+rVV10", "program": "dft", "energy_above_hull_meV_per_atom": 145, "band_gap_eV": 3.32, "magnetic_order": "none"}, "notes_on_the_results": {"notes": ["With 2% less and more volume (steps of 0.02 in ln V), and the shape and atoms relaxed, the pressure changes by +0.30 and −0.25 GPa, which is a bulk modulus of 13.8 GPa. Each 1% of volume changes a by 0.78%, b by 0.19% and c by −0.04%, and the angles too.", "The r²SCAN+rVV10 gap changes by −29 meV when squeezed and by +27 meV when stretched, so dE/d ln V is 1.41 eV and dE/dP is −102.3 meV per GPa.", "The least direct gap changes by −24 meV when squeezed and by +21 meV when stretched, so its dE/d ln V is 1.13 eV and its dE/dP is −81.8 meV per GPa."]}, "run_times": {"this_property": ["r²SCAN+rVV10 relaxation in a fixed cell, 11 runs (30 atoms, 180 k-points): from 11 s (4 steps) to 61 s (7 steps) on 16 vCPUs, summing to 4.7 min.", "r²SCAN+rVV10 single point with band energies, 3 runs (30 atoms, 48 k-points): from 5 s (bands at 79 k-points) to 7 s (bands at 81 k-points) on 16 vCPUs (AMD EPYC), summing to 18 s.", "Together these used 80 vCPU-minutes."]}}